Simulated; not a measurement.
{"formula": "Gd2Co2Hg", "space_group": "Cmmm", "property": "magnetic ground state among collinear orders", "method": {"name": "r²SCAN", "program": "dft", "known_error": "On metals of V to Ni other than oxides and halides in our tests, it told rightly whether a magnet has a net moment or is an antiferromagnet in 82 of 96, made strong magnets' net moments 14% too large on average, and gave moments to 13 of 22 that have no magnetic order. Its competing phases and elements may have used any of our builds. Put on one zero, their energies agreed within 0.13 meV per atom in nine of ten, but about one magnetic run in fifty ended in another state."}, "notes": ["The moments are spins alone, and a site's is that within a sphere whose radius is about 0.4 of its atom's shortest bond.", "The values with spin–orbit coupling rest on a further run, with no atom moved and the spins started along c. All the others leave it out.", "The polarisation is averaged over about 0.1 eV.", "Moments that are too large can reverse the polarisation's sign, as they do in iron.", "r²SCAN puts the magnetic metals Cr, Fe and Co too low in energy beside many of their compounds, so one that has been made can seem unstable, most of all where that element is among its competing phases.", "In our tests r²SCAN made most magnetic metals' net moments too large, a few by over half. A weak moment can be several times too large, and even a large one may not be real."], "caution": "Some of these results are doubtful; see the notes after them.", "structure": {"cell": {"a": 3.836, "b": 13.793, "c": 3.963}, "sites": [["Gd", "4i", 0, 0.1346, 0], ["Co", "4j", 0, 0.2907, 0.5], ["Hg", "2c", 0.5, 0, 0.5]], "relaxed_in": "r²SCAN", "starting_structure": "a calculated one, made by putting other elements into a structure from the Materials Project or the Crystallography Open Database and relaxing it with the learned potential PET-OMat"}, "values": {"magnetic_order": "ferrimagnetic", "kind_of_order_is_decided_in_this_method": true, "net_moment_μB_per_formula_unit": 12.72, "magnetisation_T": 1.41, "site_moments_μB": {"Gd": 7.26, "Co": -1.56, "Hg": 0.03}, "spin_polarisation_at_fermi_level_percent": 31, "with_spin_orbit": {"sizes_of_spin_moments_μB": {"Gd": 7.23, "Co": 1.56}, "net_spin_moment_μB_per_formula_unit": 12.63}, "without_it_on_the_same_k_points": {"sizes_of_spin_moments_μB": {"Gd": 7.25, "Co": 1.57}, "net_spin_moment_μB_per_formula_unit": 12.67}, "list_of_orders": [{"order": "the ground state's order (spins opposed in none of the Co–Co pairs at 2.22 Å, none at 3.92 Å, none at 5.78 Å, none of the Gd–Gd pairs at 3.71 Å and all of the Co–Gd pairs at 2.92 Å)", "energy_meV_per_magnetic_atom": -87}, {"order": "spins opposed in none of the Co–Co pairs at 2.22 Å, none at 3.92 Å, all at 5.78 Å, all of the Gd–Gd pairs at 3.71 Å and all of the Co–Gd pairs at 2.92 Å", "energy_meV_per_magnetic_atom": -68}, {"order": "spins opposed in none of the Co–Co pairs at 2.22 Å, all at 3.92 Å, none at 5.78 Å, all of the Gd–Gd pairs at 3.71 Å and half of the Co–Gd pairs at 2.92 Å", "energy_meV_per_magnetic_atom": -63}, {"order": "parallel spins", "energy_meV_per_magnetic_atom": 0}, {"order": "spins opposed in all of the Co–Co pairs at 2.22 Å, none at 3.92 Å, none at 5.78 Å, none of the Gd–Gd pairs at 3.71 Å and 2/3 of the Co–Gd pairs at 2.92 Å (1.0 μB on Co)", "energy_meV_per_magnetic_atom": 56}]}, "ground_state": {"method": "r²SCAN", "program": "dft", "energy_above_hull_meV_per_atom": 14}, "notes_on_the_results": {"notes": ["By their coarse meshes of k-points, the list's energies can be several meV off.", "Spins are parallel out to 2.22 Å, and opposed in all of the Co–Gd pairs at 2.93 Å and in all at 2.94 Å.", "This is the lowest state found from 25 collinear starts. The list's distances and energies, per Gd or Co atom, are from rougher runs with fewer k-points, on the structure relaxed from parallel spins. With the two compared states relaxed and with the full k-points, this state lies 90 meV per Gd or Co atom below parallel spins. The list leaves out further states, from −61 up."]}}